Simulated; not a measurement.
{"formula": "Y2Pt3AuSn4", "space_group": "P-4m2", "property": "electric field gradients and quadrupole couplings", "method": {"name": "r²SCAN", "program": "dft", "known_error": "These runs use's own PAW data, which differ from the ground state's."}, "notes": ["The gradients are for atoms at rest. Vzz is the tensor's principal value of largest size. A coupling is the size of eQVzz/h, for the isotope's tabulated quadrupole moment Q (Stone, IAEA, INDC(NDS)-0833, 2021). A site's number counts its element's sites in the structure's order.", "Spin–orbit coupling is left out, which can move the gradients at and beside Pt, Au and Sn. In our tests it moved some heavy elements' by next to nothing, and Bi's in Bi₂Se₃ by over half."], "structure": {"cell": {"a": 4.483, "c": 10.978}, "sites": [["Y", "2g", 0, 0.5, 0.2362], ["Pt", "1a", 0, 0, 0], ["Pt", "2g", 0, 0.5, 0.6311], ["Au", "1b", 0.5, 0.5, 0], ["Sn", "1c", 0.5, 0.5, 0.5], ["Sn", "1d", 0, 0, 0.5], ["Sn", "2g", 0, 0.5, 0.8645]], "relaxed_in": "r²SCAN", "starting_structure": "a guess, made by putting other elements into a known structure and scaling its cell"}, "values": {"sites": {"Y": {"Vzz_1e21_V_per_m2": 2.67, "asymmetry": 0.31}, "Pt1": {"Vzz_1e21_V_per_m2": -7.94, "asymmetry": 0.0}, "Pt2": {"Vzz_1e21_V_per_m2": -4.38, "asymmetry": 0.11}, "Au": {"Vzz_1e21_V_per_m2": -6.55, "asymmetry": 0.0, "Vzz_axis": "along c", "isotope": "197Au", "quadrupole_coupling_size_MHz": 86.6, "highest_NQR_line_MHz": 43.3}, "Sn1": {"Vzz_1e21_V_per_m2": -6.79, "asymmetry": 0.0}, "Sn2": {"Vzz_1e21_V_per_m2": -6.66, "asymmetry": 0.0}, "Sn3": {"Vzz_1e21_V_per_m2": 3.86, "asymmetry": 0.08}}}, "ground_state": {"method": "r²SCAN", "program": "dft", "energy_above_hull_meV_per_atom": 126, "magnetic_order": "none"}, "notes_on_the_results": {"notes": ["By Löwdin's projections in the DFT code, Au's d orbitals hold 9.63 electrons, and dxy + dx²−y² − (dxz + dyz)/2 − dz² is +0.03, with z along the axis of Vzz. These counts move charge from anions to cations, so they compare only between sites with like neighbours, and to about 0.03 electron. A positive imbalance makes Vzz more positive, but uneven p orbitals, which aren't counted, often outweigh it.", "The gradient at Pt1 and Pt2 is what is left of large parts that cancel.", "The gradient at Au is less sure than the known error says. Those of linear gold(I) were 11 to 38% too small, and those of square-planar gold(III) up to 1.9 mm/s off, most of all where the measured one is near zero.", "At Y, Pt1, Pt2, Sn1, Sn2 and Sn3, a coarser mesh of k-points may change the gradient by up to a quarter, or by 0.04 × 10²¹ V/m² where it is small.", "We haven't compared a gradient at Pt1 and Pt2 with measurement, so the known error doesn't cover it."]}, "run_times": {"this_property": ["r²SCAN single point with electric field gradients (10 atoms, 1,690 k-points): 1.9 min on 4 vCPUs (Intel Xeon).", "r²SCAN single point with electric field gradients on a coarser k-mesh as a check (10 atoms, 784 k-points): 1.9 min on 4 vCPUs (Intel Xeon).", "r²SCAN single point (10 atoms, 384 k-points): 33 s on 4 vCPUs (AMD EPYC).", "Together these used 17 vCPU-minutes."]}}